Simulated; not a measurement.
{"formula": "Sn2Bi", "space_group": "Fmmm", "property": "orbital make-up of the electronic states", "method": {"name": "r²SCAN+rVV10, with Löwdin's projections of the states", "program": "our DFT code", "known_error": "In our tests on 61 crystals, our DFT code and VASP agreed within 0.05 eV on a centre and 1 point on a share nine times in ten, but another choice of orbitals often changes a share by 10 to 60% of itself, and typically moves a centre by 0.1 eV, or by 0.3 for an early metal's d and 0.7 for a metal's p."}, "notes": ["Our DFT code projects the states on free atoms' orbitals, made orthogonal by Löwdin's method, and our own script averages over energy, so counts and shares are approximate.", "A shell's centre is the mean energy of the middle 80% of its filled states, over all its element's atoms, and its marks are the means around their 10% and 90% points. Its count includes its share of the bonds, so a formally empty shell has one too.", "Energies are from the Fermi level, and states are counted down to −17 eV. A shell may have gaps between its marks, so its centre is a mean and needn't be a level. Weight in a distant band can pull a mark far out, and the centre too.", "Densities of states are of both spins, and are converged to about 5%, except beside narrow peaks and in dips. Those at the Fermi level are averaged over about 0.1 eV, so beside a steep edge they take in its tail.", "The rest of the states lies in shells that aren't named, such as most elements' outer s, or in no orbital, as between the atoms.", "These states are calculated without spin–orbit coupling, which would split Bi 6p and Sn 5p."], "values": {"filled_shells": {"Sn 5s": {"electrons_per_atom": 1.6, "centre_eV": -6.83, "lower_mark_eV": -9.9, "upper_mark_eV": -2.2}, "Sn 5p": {"electrons_per_atom": 2.4, "centre_eV": -3.14, "lower_mark_eV": null, "upper_mark_eV": -0.7}, "Bi 6s": {"electrons_per_atom": 1.8, "centre_eV": -10.9, "lower_mark_eV": -12.2, "upper_mark_eV": -5.3}, "Bi 6p": {"electrons_per_atom": 3.1, "centre_eV": -2.93, "lower_mark_eV": -7.4, "upper_mark_eV": -0.6}}, "states_at_the_fermi_level_per_eV_per_atom": 0.48, "mean_states_per_eV_per_atom_in_ranges_from_the_fermi_level": {"−1.5 to 0 eV": 0.52, "−0.3 to 0 eV": 0.49, "0 to 0.3 eV": 0.48, "0 to 1.5 eV": 0.5}, "shares_at_the_fermi_level_percent": {"Sn 5p": 48, "Bi 6p": 34, "Sn 5s": 13, "Bi 6s": 2, "the rest": 3}, "states_at_the_fermi_level_per_eV_per_atom_of_its_element": {"Sn 5s": 0.093, "Sn 5p": 0.34, "Bi 6s": 0.035, "Bi 6p": 0.48}}, "structure": {"cell": {"a": 6.213, "b": 6.411, "c": 17.744}, "sites": [["Sn", "8h", 0, 0.2493, 0], ["Sn", "8i", 0, 0, 0.1574], ["Bi", "8i", 0, 0, 0.336]], "relaxed_in": "r²SCAN+rVV10", "starting_structure": "a calculated one from the Alexandria database"}, "ground_state": {"method": "r²SCAN+rVV10", "program": "our DFT code", "energy_above_hull_meV_per_atom": 99, "magnetic_order": "none"}, "notes_on_the_results": {"notes": ["Part of Sn 5p lies far down, among the s bands, which pull its lower mark down to −9.2 eV, so that isn't given as a value.", "Within 1.5 eV of the Fermi level the density of states, per eV and atom and averaged over about 0.1 eV, is highest (0.63) at the lower end of that range. Within 1.5 eV of the Fermi level it is lowest (0.45) at +0.35 eV."]}, "run_times": {"this_property": ["Our DFT code, r²SCAN+rVV10 single point with density of states (6 atoms, 8×8×8 k-mesh, 15×15×15 k-mesh for the density of states): 28 s on 16 vCPUs (AMD EPYC)."]}}